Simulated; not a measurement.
{"reaction": "TaF4Br → TaF4 + Br", "what": "Loss of Br from bromotetrafluorotantalum as a radical, in the gas", "about": "Each species is calculated as one uncharged molecule in vacuum, in its lowest form found, whatever its form in a real solid, liquid or vapour. Molecules are chosen to fill series, and some have never been made.", "series": ["Loss of X from TaF4X as a radical, in the gas", "Loss of Br from TaBrZ4 as a radical, in the gas"], "method": {"program": "The DFT code, in Gaussian basis sets, with all electrons and scalar relativity (X2C).", "structures": "Shapes, conformers and spins were searched with the learned potential OrbMol-v2. The lowest few of each spin were then relaxed in PBE0-D3(BJ), which also gave the harmonic vibrations. That used x2c-TZVPPall on C and H, and the energies' basis on other atoms.", "energies": "Single points on those structures, each with a search for lower electronic states, in x2c-TZVPPall (quadruple zeta from K on) with added diffuse functions, and with no counterpoise correction. Open shells are unrestricted, and so is a singlet where that lowers it. Each species has the spin that is lowest in ωB97M-V, which is the main method. ωB97M(2) is a double hybrid. Its second-order term can fail badly for a partly filled d shell, above all in the first row.", "CCSD(T)": "On restricted Hartree–Fock orbitals, in x2c-TZVPPall, plus MP2's change on going to x2c-QZVPPall with added diffuse functions. Hf to Hg instead have cc-pwCVTZ-PP and cc-pwCVQZ-PP, with core potentials. The valence is correlated, with any shells just under it, and the rest is frozen. It isn't extrapolated to a complete basis.", "thermal_terms": "An ideal gas at 1 bar, of rigid rotors with PBE0-D3(BJ)'s unscaled harmonic vibrations. The entropy of modes under about 100 cm⁻¹ is damped by Grimme's formula. Only one conformer counts, so entropies and free energies of floppy molecules are rough. All the methods share these terms, and the spin–orbit shift.", "charges_and_bond_orders": "Intrinsic charges and spin populations come from the DFT code's own form of intrinsic atomic orbitals, and bond orders are Wiberg–Mayer indices in similar orbitals.", "spin_orbit_coupling": "Its shift is that of self-consistent two-component PBE0, in a triple-zeta basis with spin–orbit core potentials on heavy atoms. A light degenerate radical has its first-order lowering instead, and a free F, Cl or Br atom has its hydride's shift plus that lowering (an atom's from the DFT code's built-in PBE atom)."}, "check_against_measurements": "On 30 measured transition metals' bond enthalpies (nearly all to F, Cl or methyl, and none of them to Zr or Hf), ωB97M-V is off by a mean of 18 kJ/mol (4.8%), and passes the marks that were set beforehand. Its changes between like molecules are 23% off, and 47 of the 49 clear ones have the right sign. The other methods' mean errors are PBE0-D3(BJ) 3.7%, r²SCAN-D4 6.2%, ωB97M(2) 5.3%, CCSD(T) 3.8% on 25. CCSD(T)'s leaves out 1 case with a free Cu atom or opposed spins, withheld by a rule made after this check showed that such values can be far off.", "check_of_the_search": "Of 139 random reactions that were searched again, with 2.5 times the effort and other random starts, 0 of 263 species and 2 of 32 saddles came out over 4 kJ/mol lower. The largest fall in a barrier was 41 kJ/mol (13%). The reaction enthalpies moved by a mean of 0.1 kJ/mol (0.04%). That leaves out 1 whose repeat hadn't ended.", "products_less_reactants": {"enthalpy_at_298_K_kJ_per_mol": {"ωB97M-V": 330.2, "PBE0-D3(BJ)": 341.3, "r²SCAN-D4": 354.8, "ωB97M(2)": 347.1, "CCSD(T)": 346.0}, "agreement": "The 5 values agree on its sign. They span 25 kJ/mol, or 7% of ωB97M-V's.", "its_parts_kJ_per_mol": {"ωB97M-V electronic energy": 348.4, "spin–orbit shift": -16.0, "PBE0-D3(BJ) zero-point energy": -4.1, "heating to 298 K": 1.9}, "PBE0-D3(BJ)_entropy_at_298_K_J_per_mol_K": 135, "ωB97M-V_Gibbs_energy_at_1_bar_kJ_per_mol": {"298 K": 290, "500 K": 262, "700 K": 234}, "D3(BJ)_dispersion's_part_of_PBE0's_value_kJ_per_mol": 6.1}, "the_broken_bond_in_PBE0-D3(BJ)": {"ligand": "Br", "distances_Å": {"Ta–Br": 2.411}, "bond_order": 1.11, "relaxed_force_constant_N_per_m": 230, "ligand's_intrinsic_charge_e": -0.23, "ligand's_Bader_charge_e": -0.47, "electronic_energy_to_part_the_unrelaxed_fragments_kJ_per_mol": 421, "their_relaxation_afterwards_kJ_per_mol": {"the rest": -62, "the ligand": 0}}, "ceilings_on_the_rate": {"method": "A rough ceiling, as no path was searched: the equilibrium constant, times the rate at which the two products would rejoin if every collision of hard spheres 5 Å across did so, and at most kT/h. A barrier to rejoining, a change of spin or the need to line up makes the real rate lower, perhaps by powers of ten. It's the forward rate alone, in the high-pressure limit, so a small molecule at a reactor's pressure can be far slower, and a surface far faster. The rates aren't checked against measurements, and an error of 10 kJ/mol changes one 8-fold at 300 °C. The methods share their entropies, whose error can be tenfold too, and isn't in the spread.", "200 °C": {"log10_of_the_rate_per_s": {"ωB97M-V": -19.6, "PBE0-D3(BJ)": -20.9, "r²SCAN-D4": -22.3, "ωB97M(2)": -21.5, "CCSD(T)": -21.4}, "spread_across_methods_in_powers_of_ten": 2.7, "in_ωB97M-V": {"set_by": "the products' parting", "ΔH_kJ_per_mol": 330, "log10_of_the_prefactor_of_exp(−ΔH/RT)_per_s": 16.8}}, "300 °C": {"log10_of_the_rate_per_s": {"ωB97M-V": -13.3, "PBE0-D3(BJ)": -14.3, "r²SCAN-D4": -15.5, "ωB97M(2)": -14.8, "CCSD(T)": -14.7}, "spread_across_methods_in_powers_of_ten": 2.2, "in_ωB97M-V": {"set_by": "the products' parting", "ΔH_kJ_per_mol": 330, "log10_of_the_prefactor_of_exp(−ΔH/RT)_per_s": 16.7}}, "400 °C": {"log10_of_the_rate_per_s": {"ωB97M-V": -8.8, "PBE0-D3(BJ)": -9.7, "r²SCAN-D4": -10.7, "ωB97M(2)": -10.1, "CCSD(T)": -10.0}, "spread_across_methods_in_powers_of_ten": 1.9, "in_ωB97M-V": {"set_by": "the products' parting", "ΔH_kJ_per_mol": 329, "log10_of_the_prefactor_of_exp(−ΔH/RT)_per_s": 16.7}}}, "species": [{"species": "TaF4Br", "name": "bromotetrafluorotantalum", "formula": "BrF4Ta", "spin": "singlet", "starts_relaxed": {"by the learned potential": 16, "by DFT, until clearly higher": 4}, "in_PBE0-D3(BJ)": {"bonds_to_the_centre": [{"ligand": "F", "count": 2, "distances_Å": {"Ta–F": 1.841}, "bond_order": 0.87, "relaxed_force_constant_N_per_m": 475, "ligand's_intrinsic_charge_e": -0.43}, {"ligand": "F", "count": 2, "distances_Å": {"Ta–F": 1.871}, "bond_order": 0.81, "relaxed_force_constant_N_per_m": 447, "ligand's_intrinsic_charge_e": -0.47}, {"ligand": "Br", "count": 1, "distances_Å": {"Ta–Br": 2.411}, "bond_order": 1.11, "relaxed_force_constant_N_per_m": 230, "ligand's_intrinsic_charge_e": -0.23}], "angles_degrees": {"Br–Ta–F": [94, 117], "F–Ta–F": [88, 126, 172]}, "centre's_charge_e": {"intrinsic": 2.03, "Bader": 3.07}, "dipole_moment_D": 1.07, "highest_filled_level_eV": -9.7, "orbital_gap_eV": 6.84, "zero_point_energy_kJ_per_mol": 25.8, "entropy_at_298_K_J_per_mol_K": 381, "strongest_harmonic_infrared_bands_[cm⁻¹,km/mol]": [[182, 19], [292, 47], [661, 254], [706, 163], [732, 85]], "atoms_Å": "Ta 0.000 0.000 0.000; F -1.082 -1.453 0.324; F -1.252 1.054 0.908; F 1.049 -1.102 -1.089; F -0.155 1.154 -1.426; Br 1.771 0.431 1.579"}}, {"species": "TaF4", "name": "tantalum tetrafluoride", "formula": "F4Ta", "spin": "doublet", "⟨S²⟩_in_ωB97M-V": 0.751, "starts_relaxed": {"by the learned potential": 16, "by DFT, until clearly higher": 5}, "in_PBE0-D3(BJ)": {"bonds_to_the_centre": [{"ligand": "F", "count": 4, "distances_Å": {"Ta–F": 1.857}, "bond_order": 0.85, "relaxed_force_constant_N_per_m": 473, "ligand's_intrinsic_charge_e": -0.47}], "angles_degrees": {"F–Ta–F": [97, 140]}, "centre's_charge_e": {"intrinsic": 1.87, "Bader": 2.7}, "centre's_intrinsic_spin_population": 0.96, "dipole_moment_D": 0.0, "highest_filled_level_eV": -6.6, "orbital_gap_eV": 3.92, "zero_point_energy_kJ_per_mol": 21.7, "entropy_at_298_K_J_per_mol_K": 340, "strongest_harmonic_infrared_bands_[cm⁻¹,km/mol]": [[161, 44], [672, 56], [682, 401]], "atoms_Å": "Ta 0.000 0.000 0.000; F 0.083 1.720 -0.693; F -1.391 0.309 1.191; F 1.829 -0.321 0.011; F -0.521 -1.708 -0.510"}}, {"species": "Br", "name": "bromine atom", "formula": "Br", "smiles": "[Br]", "spin": "doublet", "⟨S²⟩_in_ωB97M-V": 0.752}], "run_times": ["search over shapes, conformers and spins, with the learned potential OrbMol-v2, 2 runs (5 to 6 atoms): 16 to 22 s each on 4 vCPUs (AMD EPYC).", "PBE0-D3(BJ) relaxations and vibrations, in the DFT code, 3 runs (1 to 6 atoms): 7 to 761 s each on 4 vCPUs (AMD EPYC, Intel Xeon).", "single points in four functionals, with PBE0's charges and bond orders, in the DFT code, 3 runs (1 to 6 atoms): 12 to 103 s each on 4 vCPUs (AMD EPYC, Intel Xeon).", "PBE0 single points without and with spin–orbit coupling, in the DFT code, 3 runs (2 to 6 atoms): 3 to 18 s each on 4 vCPUs (AMD EPYC).", "CCSD(T) in a triple-zeta basis, and MP2 in a quadruple-zeta one, in the DFT code (6 atoms): 74 s on 16 vCPUs (AMD EPYC).", "CCSD(T) in a triple-zeta basis, and MP2 in a quadruple-zeta one, in the DFT code (5 atoms): 168 s on 8 vCPUs (AMD EPYC).", "CCSD(T) in a triple-zeta basis, and MP2 in a quadruple-zeta one, in the DFT code (1 atoms): 4 s on 4 vCPUs (AMD EPYC).", "PBE0-D3(BJ) single points of the two unrelaxed fragments, in the DFT code (5 atoms): 15 s on 4 vCPUs (AMD EPYC)."]}